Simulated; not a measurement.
{"formula": "NiPdPtZn", "space_group": "I-4m2", "property": "orbital make-up of the electronic states", "method": {"name": "r²SCAN, with Löwdin's projections of the states", "program": "our DFT code", "known_error": "In our tests on 61 crystals, our DFT code and VASP agreed within 0.05 eV on a centre and 1 point on a share nine times in ten, but another choice of orbitals often changes a share by 10 to 60% of itself, and typically moves a centre by 0.1 eV, or by 0.3 for an early metal's d and 0.7 for a metal's p."}, "notes": ["Our DFT code projects the states on free atoms' orbitals, made orthogonal by Löwdin's method, and our own script averages over energy, so counts and shares are approximate.", "A shell's centre is the mean energy of the middle 80% of its filled states, over all its element's atoms, and its marks are the means around their 10% and 90% points. Its count includes its share of the bonds, so a formally empty shell has one too.", "In our tests against measurement (in arXiv:1505.05245 and arXiv:2007.11150), r²SCAN put the d states of Zn and Cd 1.6 to 3.2 eV too high.", "Energies are from the Fermi level, and states are counted down to −12 eV, or −17 for Zn 3d. A shell may have gaps between its marks, so its centre is a mean and needn't be a level. Weight in a distant band can pull a mark far out, and the centre too.", "Densities of states are of both spins, and are converged to about 5%, except beside narrow peaks and in dips. Those at the Fermi level are averaged over about 0.1 eV, so beside a steep edge they take in its tail.", "The rest of the states lies in shells that aren't named, such as most elements' outer s, or in no orbital, as between the atoms. Most metals' empty p shells aren't projected on, so their neighbours' counts and shares take in part of that weight.", "These states are calculated without spin–orbit coupling, which would split Pt 5d.", "The remaining notes are on the crystal's structure and ground state.", "r²SCAN can give a metal moments that are too large, or that the real one lacks, and can choose the wrong order."], "values": {"filled_shells": {"Ni 3d": {"electrons_per_atom": 8.7, "centre_eV": -2.08, "lower_mark_eV": -4.2, "upper_mark_eV": -0.7}, "Pd 4d": {"electrons_per_atom": 9.4, "centre_eV": -3.24, "lower_mark_eV": -5.5, "upper_mark_eV": -1.4}, "Pt 5d": {"electrons_per_atom": 9.2, "centre_eV": -3.39, "lower_mark_eV": -5.7, "upper_mark_eV": -1.3}, "Zn 3d": {"electrons_per_atom": 10.0, "centre_eV": -7.27, "lower_mark_eV": -7.5, "upper_mark_eV": -6.1}}, "states_at_the_fermi_level_per_eV_per_atom": 0.74, "mean_states_per_eV_per_atom_in_ranges_from_the_fermi_level": {"−1.5 to 0 eV": 1.05, "−0.3 to 0 eV": 0.49, "0 to 0.3 eV": 0.98, "0 to 1.5 eV": 0.41}, "shares_at_the_fermi_level_percent": {"Ni 3d": 54, "Pt 5d": 17, "Pd 4d": 14, "the rest": 16}, "states_at_the_fermi_level_per_eV_per_atom_of_its_element": {"Ni 3d": 1.59, "Pd 4d": 0.4, "Pt 5d": 0.49, "Zn 3d": 0.011}}, "structure": {"cell": {"a": 3.954, "c": 6.93}, "sites": [["Ni", "2a", 0, 0, 0], ["Pd", "2c", 0, 0.5, 0.25], ["Pt", "2d", 0, 0.5, 0.75], ["Zn", "2b", 0, 0, 0.5]], "relaxed_in": "r²SCAN", "starting_structure": "a calculated one from the Alexandria database"}, "ground_state": {"method": "r²SCAN", "program": "our DFT code", "energy_above_hull_meV_per_atom": 41, "magnetic_order": "ferromagnetic"}, "notes_on_the_results": {"notes": ["Within 1.5 eV of the Fermi level the density of states, per eV and atom and averaged over about 0.1 eV, is highest (1.98) at −1.30 eV. Within 1.5 eV of the Fermi level it is lowest (0.23) at +1.10 eV."]}, "run_times": {"this_property": ["Our DFT code, r²SCAN single point with density of states (4 atoms, 10×10×10 k-mesh, 19×19×19 k-mesh for the density of states, spin-polarised): 32 s on 16 vCPUs (AMD EPYC)."]}}